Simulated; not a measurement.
{"material": "amorphous Al₂O₃ on 4H-SiC", "family": "amorphous insulators on GaN and silicon carbide", "design": {"channel": "4H-SiC", "host": "Al", "guest": null, "share": 0.5, "nitrogen": 0}, "what": "one cell of amorphous Al₂O₃", "formula": "Al50O75", "method": "Quenched from the melt with the learned potential PET-MAD, which also gave the vibrations, and relaxed with its cell in r²SCAN (our DFT code). The gap with vibrations is from one snapshot, so its difference from the gap at rest is noisy. A gap is at Γ. It passes over one filled level for every 20 anions, and up to as many empty ones that are spread over fewer than ten atoms. Our DFT code is version 0.2.0, and VASP is version 6.6.1, in our patched build r10. PET-MAD gives forces in two ways, as the gradient of its energy and by a quicker direct prediction, which needn't agree with it. This cell was quenched with the gradient, and the glasses in the method's own check against measurements with the direct forces. The optical permittivity is from r²SCAN in VASP.", "check_against_measurements": {"summary": "Barriers for holes were compared with 18 photoemission values from three groups, mostly of simple oxides on GaN. A change of insulator within one group's values was 0.63 eV off, against 1.03 eV for predicting no change, but among the metal oxides alone it was hardly better than predicting no change. Barriers for electrons failed the same check (1.6 eV off, no better than no change), and oxynitrides, the interface's own dipole and the other properties are unchecked.", "properties": {"barrier for holes": {"bar": "missed, with an error in a change of 0.63 eV, where 0.5 was allowed and predicting no change gives 1.03", "least_change_taken_as_resolved": "0.65 eV"}}, "failed": {"barrier for electrons": "an error in a change of 1.63 eV, against a bar of 0.50 and 1.60 for predicting no change"}}, "known_limit": "Against 12 measured cases on GaN and SiC, ten of this method's conduction edges were within about 0.8 eV, as often high as low. MgO's was about 3 eV too low, and that of an oxide of Al and Ti 1.5 eV too high. So a change in the barrier for electrons between insulators was no better than predicting none.", "caveats": ["By our own rule, a cell is partly crystallised if its cations' strongest Bragg peak is over half a perfect crystal's. Glassy ones have 0.15 to 0.4 of it, and some lie between.", "The hybrid's gaps of these glasses can miss those of real films by about 2 eV either way. Silica's is 9.9 eV against a measured 8.9 (Afanas'ev and Stesmans, 2000), and MgO's barriers on GaN are 2.3 eV for holes and 0.1 for electrons, against a measured 1.2 and 2.8 (Supardan and colleagues, 2019)."], "quench_ps": 13.8, "partly_crystallised": false, "density_g_cm3": 3.194, "optical_permittivity_zz": 2.813, "gap_ev": {"r2scan": 4.414, "hse06": 5.466, "dielectric_dependent_pbe0": 7.28, "dielectric_dependent_pbe0_with_vibrations": 6.801}, "cations": {"Al": {"anions_around": 4.78, "median_bond_angstrom": 1.827}}, "largest_force_left_ev_angstrom": 0.021, "structure_from_learned_potential": {"lattice_angstrom": [[10.958, 0.0, 0.0], [0.0, 10.958, 0.0], [0.0, 0.0, 10.958]], "sites_fractional": [["O", 0.3889, 0.8676, 0.1294], ["O", 0.2074, 0.7985, 0.9734], ["O", 0.0466, 0.2287, 0.2064], ["O", 0.3289, 0.0122, 0.9044], ["Al", 0.8365, 0.7111, 0.621], ["Al", 0.6996, 0.1909, 0.1448], ["Al", 0.3861, 0.9873, 0.2407], ["Al", 0.0561, 0.7987, 0.0859], ["O", 0.7004, 0.1582, 0.3214], ["O", 0.4618, 0.962, 0.6819], ["Al", 0.4231, 0.0891, 0.7882], ["Al", 0.2401, 0.2883, 0.674], ["Al", 0.6971, 0.0211, 0.8921], ["O", 0.7851, 0.642, 0.2889], ["O", 0.9557, 0.2298, 0.9646], ["O", 0.646, 0.8313, 0.2303], ["O", 0.2088, 0.8654, 0.7117], ["Al", 0.2682, 0.4236, 0.4281], ["Al", 0.9144, 0.9744, 0.4816], ["Al", 0.4308, 0.2443, 0.0662], ["O", 0.0056, 0.6329, 0.3372], ["Al", 0.6324, 0.6685, 0.246], ["Al", 0.728, 0.1896, 0.6486], ["Al", 0.9948, 0.3274, 0.8147], ["O", 0.6894, 0.1743, 0.9776], ["Al", 0.5021, 0.5262, 0.0204], ["Al", 0.6554, 0.8391, 0.4145], ["Al", 0.5868, 0.1223, 0.4244], ["O", 0.3218, 0.6608, 0.2781], ["O", 0.9507, 0.1634, 0.4279], ["O", 0.801, 0.285, 0.5288], ["O", 0.0566, 0.9618, 0.0269], ["O", 0.9635, 0.4729, 0.8812], ["Al", 0.2356, 0.4065, 0.9406], ["O", 0.61, 0.4309, 0.9241], ["Al", 0.363, 0.8058, 0.7077], ["O", 0.579, 0.9675, 0.4827], ["O", 0.3114, 0.1449, 0.6947], ["Al", 0.18, 0.0447, 0.6528], ["Al", 0.5543, 0.367, 0.6068], ["O", 0.6694, 0.3266, 0.7287], ["O", 0.5904, 0.9316, 0.9806], ["O", 0.6011, 0.6446, 0.9282], ["Al", 0.9011, 0.53, 0.2712], ["Al", 0.938, 0.6267, 0.8312], ["Al", 0.3343, 0.5183, 0.6386], ["Al", 0.1575, 0.6378, 0.2871], ["O", 0.2524, 0.9941, 0.514], ["Al", 0.3299, 0.2031, 0.3188], ["O", 0.56, 0.5371, 0.1843], ["O", 0.3046, 0.2605, 0.168], ["O", 0.6029, 0.441, 0.441], ["O", 0.0172, 0.9663, 0.6165], ["O", 0.3821, 0.638, 0.032], ["O", 0.4059, 0.3746, 0.676], ["O", 0.9779, 0.6938, 0.9697], ["O", 0.1179, 0.193, 0.608], ["O", 0.1355, 0.64, 0.1254], ["Al", 0.788, 0.9113, 0.2004], ["O", 0.4467, 0.1003, 0.3561], ["Al", 0.356, 0.7138, 0.4274], ["Al", 0.6127, 0.2764, 0.8751], ["Al", 0.6286, 0.5878, 0.5125], ["O", 0.418, 0.7851, 0.5603], ["O", 0.1644, 0.8203, 0.2273], ["O", 0.2377, 0.0553, 0.2784], ["O", 0.936, 0.4819, 0.1258], ["Al", 0.2948, 0.6759, 0.8987], ["O", 0.3601, 0.5594, 0.4854], ["O", 0.9176, 0.8178, 0.1842], ["O", 0.3867, 0.3992, 0.0003], ["O", 0.6826, 0.8688, 0.7901], ["O", 0.0424, 0.9745, 0.3739], ["O", 0.8947, 0.4109, 0.3769], ["Al", 0.6559, 0.5422, 0.8092], ["O", 0.9884, 0.7095, 0.6989], ["O", 0.7885, 0.0307, 0.5943], ["O", 0.5789, 0.5369, 0.6592], ["Al", 0.0902, 0.1307, 0.3325], ["Al", 0.9715, 0.2417, 0.5769], ["O", 0.1873, 0.555, 0.9086], ["O", 0.8017, 0.9091, 0.3669], ["Al", 0.9565, 0.3195, 0.1008], ["O", 0.933, 0.7954, 0.5015], ["O", 0.4685, 0.2037, 0.8997], ["O", 0.1832, 0.7615, 0.4672], ["O", 0.5812, 0.211, 0.5538], ["Al", 0.5801, 0.7958, 0.8879], ["Al", 0.936, 0.0691, 0.0076], ["Al", 0.0867, 0.8029, 0.6019], ["O", 0.7897, 0.6236, 0.7664], ["Al", 0.1767, 0.9466, 0.9066], ["Al", 0.0533, 0.5469, 0.0189], ["Al", 0.6459, 0.9411, 0.6502], ["Al", 0.1707, 0.3396, 0.2104], ["O", 0.5614, 0.2926, 0.1679], ["O", 0.3213, 0.6422, 0.7368], ["O", 0.4019, 0.3475, 0.3649], ["Al", 0.4082, 0.9453, 0.5143], ["Al", 0.9096, 0.7605, 0.3396], ["O", 0.0984, 0.0477, 0.8079], ["O", 0.7922, 0.5792, 0.534], ["Al", 0.5333, 0.4063, 0.2902], ["O", 0.6992, 0.7924, 0.5701], ["O", 0.1256, 0.3903, 0.0604], ["O", 0.9703, 0.3947, 0.6428], ["O", 0.3737, 0.8771, 0.3635], ["O", 0.4506, 0.0843, 0.1176], ["Al", 0.1935, 0.9076, 0.3694], ["Al", 0.436, 0.9623, 0.0131], ["O", 0.1774, 0.4729, 0.3044], ["O", 0.6366, 0.094, 0.7575], ["O", 0.1924, 0.2597, 0.38], ["Al", 0.8625, 0.4388, 0.534], ["O", 0.8585, 0.0056, 0.8782], ["O", 0.1659, 0.3234, 0.818], ["Al", 0.8321, 0.2572, 0.3546], ["Al", 0.2929, 0.7369, 0.1338], ["Al", 0.9479, 0.039, 0.7488], ["O", 0.5736, 0.692, 0.3982], ["O", 0.8112, 0.0467, 0.1213], ["O", 0.8204, 0.287, 0.1883], ["O", 0.9027, 0.1945, 0.7238], ["O", 0.4229, 0.7985, 0.858], ["O", 0.212, 0.4207, 0.5807]]}, "structure_after_r2scan": {"lattice_angstrom": [[11.138, -0.148, 0.051], [-0.148, 10.958, -0.152], [0.051, -0.152, 10.863]], "sites_fractional": [["O", 0.3872, 0.8654, 0.1311], ["O", 0.2059, 0.7956, 0.9754], ["O", 0.0539, 0.2261, 0.2066], ["O", 0.3143, 0.0173, 0.9116], ["Al", 0.8381, 0.71, 0.6204], ["Al", 0.6963, 0.1858, 0.1429], ["Al", 0.3867, 0.9871, 0.2417], ["Al", 0.058, 0.7925, 0.083], ["O", 0.6973, 0.1505, 0.3181], ["O", 0.4446, 0.9717, 0.6913], ["Al", 0.401, 0.0939, 0.7956], ["Al", 0.239, 0.2944, 0.6747], ["Al", 0.6969, 0.0247, 0.8917], ["O", 0.7825, 0.641, 0.2776], ["O", 0.9629, 0.2172, 0.9705], ["O", 0.6489, 0.8303, 0.2318], ["O", 0.2035, 0.8596, 0.7278], ["Al", 0.2685, 0.4266, 0.4307], ["Al", 0.9223, 0.9661, 0.4818], ["Al", 0.4315, 0.2405, 0.0682], ["O", 0.9985, 0.6268, 0.33], ["Al", 0.6309, 0.6685, 0.2467], ["Al", 0.7314, 0.201, 0.65], ["Al", 0.0056, 0.3063, 0.8369], ["O", 0.6898, 0.1781, 0.9756], ["Al", 0.4976, 0.5287, 0.0217], ["Al", 0.6596, 0.8421, 0.4165], ["Al", 0.5855, 0.1224, 0.4261], ["O", 0.314, 0.6624, 0.2813], ["O", 0.9537, 0.1743, 0.4226], ["O", 0.7998, 0.2857, 0.5271], ["O", 0.0503, 0.9487, 0.0163], ["O", 0.9695, 0.4601, 0.8726], ["Al", 0.2409, 0.4046, 0.9452], ["O", 0.6089, 0.4357, 0.9302], ["Al", 0.362, 0.8157, 0.7174], ["O", 0.5845, 0.9705, 0.4916], ["O", 0.3036, 0.1526, 0.6956], ["Al", 0.1728, 0.0549, 0.6511], ["Al", 0.5542, 0.3682, 0.6096], ["O", 0.6687, 0.3327, 0.7332], ["O", 0.5871, 0.9398, 0.9817], ["O", 0.5935, 0.6494, 0.926], ["Al", 0.8916, 0.5278, 0.2579], ["Al", 0.9404, 0.6126, 0.8244], ["Al", 0.3444, 0.5226, 0.642], ["Al", 0.152, 0.6344, 0.2893], ["O", 0.2514, 0.9921, 0.5207], ["Al", 0.3309, 0.2032, 0.3203], ["O", 0.554, 0.5372, 0.1864], ["O", 0.3061, 0.2592, 0.1686], ["O", 0.6, 0.4398, 0.4423], ["O", 0.0257, 0.9623, 0.6144], ["O", 0.3784, 0.6369, 0.0334], ["O", 0.4082, 0.378, 0.6786], ["O", 0.9823, 0.6811, 0.9658], ["O", 0.1155, 0.1996, 0.6056], ["O", 0.1339, 0.6354, 0.1256], ["Al", 0.7919, 0.9066, 0.1992], ["O", 0.4462, 0.1031, 0.3605], ["Al", 0.3475, 0.7176, 0.432], ["Al", 0.6134, 0.281, 0.8797], ["Al", 0.6259, 0.5878, 0.513], ["O", 0.4124, 0.7905, 0.5657], ["O", 0.1623, 0.8199, 0.229], ["O", 0.2408, 0.0553, 0.2819], ["O", 0.9356, 0.4711, 0.1166], ["Al", 0.2927, 0.6744, 0.9026], ["O", 0.3621, 0.5647, 0.4871], ["O", 0.9199, 0.8153, 0.1827], ["O", 0.3884, 0.3966, 0.0026], ["O", 0.6781, 0.869, 0.7898], ["O", 0.0466, 0.9793, 0.3754], ["O", 0.8668, 0.4116, 0.3592], ["Al", 0.6552, 0.5435, 0.812], ["O", 0.9863, 0.7068, 0.6968], ["O", 0.8133, 0.0305, 0.6003], ["O", 0.5784, 0.5395, 0.6617], ["Al", 0.0916, 0.1339, 0.3347], ["Al", 0.9776, 0.2605, 0.5702], ["O", 0.191, 0.548, 0.9066], ["O", 0.8066, 0.9092, 0.3669], ["Al", 0.9612, 0.3095, 0.1068], ["O", 0.9344, 0.7925, 0.4979], ["O", 0.4724, 0.2016, 0.8989], ["O", 0.1801, 0.7604, 0.469], ["O", 0.5837, 0.2135, 0.5567], ["Al", 0.5774, 0.8007, 0.8904], ["Al", 0.9361, 0.0557, 0.0019], ["Al", 0.0876, 0.8014, 0.606], ["O", 0.7918, 0.6177, 0.7679], ["Al", 0.1685, 0.9383, 0.8937], ["Al", 0.0553, 0.5394, 0.0143], ["Al", 0.6688, 0.946, 0.6505], ["Al", 0.1755, 0.3383, 0.2112], ["O", 0.5634, 0.2904, 0.1696], ["O", 0.3327, 0.6478, 0.7434], ["O", 0.4001, 0.3513, 0.3651], ["Al", 0.4067, 0.9489, 0.523], ["Al", 0.9079, 0.7548, 0.3356], ["O", 0.0916, 0.0524, 0.8057], ["O", 0.7856, 0.5827, 0.5285], ["Al", 0.5322, 0.406, 0.2911], ["O", 0.7093, 0.7996, 0.5706], ["O", 0.129, 0.3876, 0.0623], ["O", 0.9798, 0.4176, 0.5991], ["O", 0.3731, 0.8803, 0.3681], ["O", 0.446, 0.0817, 0.1158], ["Al", 0.1942, 0.9107, 0.3715], ["Al", 0.4273, 0.9536, 0.006], ["O", 0.176, 0.4719, 0.3091], ["O", 0.6558, 0.0919, 0.7483], ["O", 0.1962, 0.2611, 0.3829], ["Al", 0.8551, 0.444, 0.5173], ["O", 0.8562, 0.0092, 0.8678], ["O", 0.1695, 0.3167, 0.8242], ["Al", 0.8295, 0.2503, 0.3514], ["Al", 0.2886, 0.7362, 0.1379], ["Al", 0.9425, 0.0468, 0.7363], ["O", 0.5795, 0.6938, 0.4022], ["O", 0.809, 0.0347, 0.1104], ["O", 0.8263, 0.2681, 0.1839], ["O", 0.9128, 0.2118, 0.7236], ["O", 0.4207, 0.8138, 0.8721], ["O", 0.2197, 0.4261, 0.5872]]}, "run_times": ["r²SCAN and HSE06 on the channel's crystal in our DFT code (8 atoms): 8 s on 16 vCPUs (Intel Xeon).", "melt and quench of the insulator on the channel with PET-MAD, 10 runs (295 atoms): 689 to 2,245 s each on 16 vCPUs (AMD EPYC, Intel Xeon).", "r²SCAN relaxation of the stack in our DFT code, 10 runs (391 atoms): 114 to 280 s each on 16 vCPUs (AMD EPYC, Intel Xeon).", "melt, quench and vibrations of the glass with PET-MAD, on its energy's gradient, 6 runs (125 atoms): 4,815 to 4,886 s each on 4 vCPUs (AMD EPYC).", "r²SCAN relaxation of the glass in our DFT code, 6 runs (125 atoms): 53 to 286 s each on 16 vCPUs (AMD EPYC).", "levels of the glass in our DFT code, once with HSE06 and twice with dielectric-dependent PBE0, 6 runs (125 atoms): 140 to 307 s each on 16 vCPUs (AMD EPYC, Intel Xeon)."]}